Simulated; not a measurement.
{"formula": "BaAu4Sb4", "space_group": "P4_2/n", "property": "relaxed structure and formation energy", "method": {"name": "r²SCAN+rVV10", "program": "dft"}, "notes": ["A learned potential took the relaxation's first steps, and DFT finished it. No distortion of lower symmetry was looked for, except any that an order of spins or orbitals brings, so the crystal may be unstable against one.", "The values with spin–orbit coupling rest on a further run, with no atom moved. All the others leave it out.", "The hull is built from a list of measured and predicted phases of these elements, in the same method. Most of those were relaxed by a learned potential and then loosely by DFT, which in a few left the potential's cell as it was.", "In our tests the cohesive energies of 22 transition metals missed by 0.4 eV per atom on average, and a compound carries its elements' errors in proportion.", "The states at the Fermi level are averaged over about 0.1 eV.", "The formation energy is relative to bcc Ba, fcc Au and rhombohedral Sb.", "Our list of phases has no other structure of this formula, so none was compared."], "structure": {"origin_choice": 2, "cell": {"a": 9.08, "c": 5.802}, "sites": [["Ba", "2a", 0.25, 0.25, 0.25], ["Au", "8g", 0.0389, 0.6193, 0.146], ["Sb", "8g", 0.0956, 0.6144, 0.6394]], "relaxed_in": "r²SCAN+rVV10", "before_relaxation": {"source": "a calculated one from the Alexandria database", "space_group": "P4_2/n", "origin_choice": 2, "cell": {"a": 9.22, "c": 5.881}, "sites": [["Ba", "2a", 0.25, 0.25, 0.25], ["Au", "8g", 0.0439, 0.6155, 0.1501], ["Sb", "8g", 0.0979, 0.6165, 0.6386]]}}, "values": {"formation_energy_eV_per_atom": -0.281, "energy_above_hull_meV_per_atom": 108, "cohesive_energy_eV_per_atom": 3.47, "band_gap_eV": 0.0, "states_at_fermi_level_per_eV_per_atom": 0.3, "unenhanced_sommerfeld_coefficient_mJ_per_K2_per_mol_of_atoms": 0.7, "density_g_per_cm3": 9.8, "volume_Å3_per_atom": 26.58, "magnetic_order": "none", "formation_energy_with_spin_orbit_eV_per_atom": -0.28, "band_gap_with_spin_orbit_eV": 0.0, "states_at_fermi_level_with_spin_orbit_per_eV_per_atom": 0.29, "dimensions_of_bonding": 3, "is_polar": false, "nearest_neighbours_Å": {"Au–Sb": 2.68, "Ba–Sb": 3.43}, "neighbours": {"Ba": "4 Sb at 3.43 Å and 8 Au (4 at 3.68 and 4 at 3.91 Å)", "Au": "5 Sb at 2.68 to 3.16 Å, 1 Au at 2.84 Å and 2 Ba at 3.68 and 3.91 Å", "Sb": "5 Au at 2.68 to 3.16 Å, 1 Sb at 3.15 Å and 1 Ba at 3.43 Å"}, "lowest_mixture_of_other_formulas": [{"formula": "BaAu2Sb2", "space_group": "P2_1/m", "share_of_atoms": 0.556, "formation_energy_eV_per_atom": -0.668, "structure_is_from": "the Materials Project"}, {"formula": "AuSb2", "space_group": "Pa-3", "share_of_atoms": 0.333, "formation_energy_eV_per_atom": -0.055, "structure_is_from": "the Materials Project"}, {"formula": "Au", "share_of_atoms": 0.111}], "energy_above_that_mixture_meV_per_atom": 108}, "notes_on_the_results": {"notes": ["No lower state came from starting with parallel spins."], "on_the_method": {"known_error": "On compounds with a large volume per atom in our tests, it missed measured formation enthalpies by 0.06 eV per atom and volumes by 1.7% on average. Its competing phases and elements may have used any of our builds. Put on one zero, their energies agreed within 0.13 meV per atom in nine of ten, but about one magnetic run in fifty ended in another state."}}, "run_times": {"relaxation_and_ground_state": ["The learned potential PET-MAD, first guess at the structure, which DFT may not use (18 atoms): 8 s on 4 vCPUs (Intel Xeon).", "r²SCAN+rVV10 single point (18 atoms, 24 k-points, spin-polarised): 35 s on 4 vCPUs (Intel Xeon).", "r²SCAN+rVV10 single point, 4 runs (18 atoms): from 11 s (72 k-points, light settings) to 19 s (180 k-points) on 16 vCPUs (Intel Xeon), summing to 67 s.", "r²SCAN+rVV10 relaxation, 2 runs (18 atoms): 31 s (72 k-points, 8 steps) and 31 s (180 k-points, 5 steps) on 16 vCPUs (Intel Xeon).", "r²SCAN+rVV10 single point with band energies (18 atoms, 90 k-points, bands at 83 k-points): 47 s on 16 vCPUs (Intel Xeon).", "r²SCAN+rVV10 single point with density of states (18 atoms, 54 k-points, 432-point k-mesh for the density of states): 36 s on 16 vCPUs (Intel Xeon).", "r²SCAN+rVV10+SOC single point with density of states (18 atoms, 54 k-points, 432-point k-mesh for the density of states): 1.8 min on 16 vCPUs (Intel Xeon).", "Together these used 89 vCPU-minutes."]}}